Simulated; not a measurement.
{"formula": "NdMgPt", "space_group": "P-62m", "property": "relaxed structure and formation energy", "method": {"name": "r²SCAN", "program": "our DFT code", "known_error": "On compounds of trivalent lanthanides with 4f in the core in our tests, it missed measured volumes by 1.5% and five formation enthalpies by 0.1 eV per atom on average. Its competing phases and elements may have used one too. Put on one zero, their energies agreed within 0.13 meV per atom in nine of ten, but about one magnetic run in fifty ended in another state."}, "notes": ["A learned potential took the relaxation's first steps, and DFT finished it. No distortion of lower symmetry was looked for, except any that an order of spins or orbitals brings, so the crystal may be unstable against one.", "The values with spin–orbit coupling rest on a further run, with no atom moved. All the others leave it out. In our tests on six compounds, our DFT code and VASP differed by 0.01 eV per atom on average in the coupling's effect on the formation energy. The coupling's change in the states at the Fermi level is from a coarse mesh of k-points, which in our tests left it up to 0.06 per eV per atom off.", "The hull is built from a list of measured and predicted phases of these elements, in the same method. Most of those were relaxed by a learned potential and then loosely by DFT, which in a few left the potential's cell as it was.", "The states at the Fermi level are averaged over about 0.1 eV.", "A label such as Pt1 counts that element's sites, in the structure's order.", "The formation energy is relative to double hcp Nd, hcp Mg and fcc Pt.", "Our list of phases has no other structure of this formula, so none was compared.", "Nd is calculated as trivalent, with its 4f electrons held in the core, so their moment and levels are left out. Its PAW file is pslibrary's, regenerated with an added f projector that was set by agreement with VASP.", "Holding 4f in the core leaves false steps in formation energy from one lanthanide to the next. The energy above the hull mostly cancels these steps. A frozen 4f shell overstates the lanthanides' contraction. In our r²SCAN tests against measured cells, insulators' volumes were typically 2% too large with Pr or Nd and 1 to 2% too small with Dy to Tm, against 0.5% too large with Y, La or Lu.", "Its values with spin–orbit coupling are our DFT code's without it, plus the changes that VASP finds in r²SCAN, since our DFT code can't add it with our PAW files that hold 4f electrons in the core."], "values": {"formation_energy_eV_per_atom": -0.955, "energy_above_hull_meV_per_atom": 0, "band_gap_eV": 0.0, "states_at_fermi_level_per_eV_per_atom": 0.8, "unenhanced_sommerfeld_coefficient_mJ_per_K2_per_mol_of_atoms": 1.89, "density_g_per_cm3": 8.91, "volume_Å3_per_atom": 22.58, "magnetic_order_without_4f_moments": "none", "formation_energy_with_spin_orbit_eV_per_atom": -0.945, "band_gap_with_spin_orbit_eV": 0.0, "states_at_fermi_level_with_spin_orbit_per_eV_per_atom": 0.76, "dimensions_of_bonding": 3, "is_polar": false, "nearest_neighbours_Å": {"Mg–Pt": 2.74, "Nd–Pt": 3.07}, "neighbours": {"Nd": "5 Pt (4 at 3.07 and 1 at 3.12 Å) and 6 Mg (2 at 3.34 and 4 at 3.40 Å)", "Mg": "4 Pt (2 at 2.74 and 2 at 2.94 Å), 2 Mg at 3.12 Å and 6 Nd (2 at 3.34 and 4 at 3.40 Å)", "Pt1": "6 Mg at 2.74 Å and 3 Nd at 3.12 Å", "Pt2": "3 Mg at 2.94 Å and 6 Nd at 3.07 Å"}, "shortest_distances_of_other_pairs_Å": {"Nd–Nd": 3.94}, "lowest_mixture_of_other_formulas": [{"formula": "NdMg2Pt", "space_group": "Cmcm", "share_of_atoms": 0.667, "formation_energy_eV_per_atom": -0.737, "structure_is_from": "OQMD"}, {"formula": "NdPt", "space_group": "Pnma", "share_of_atoms": 0.333, "formation_energy_eV_per_atom": -1.251, "structure_is_from": "the Materials Project"}], "energy_above_that_mixture_meV_per_atom": -47}, "measured": ["Measured at an unlisted temperature: a = 7.488 Å and c = 4.115 Å (Zeitschrift für Naturforschung B 57, 488, 2002; COD 7222780). The relaxed volume is 1.7% larger. In the measured cell, the relaxed fractional coordinates put every atom within 0.02 Å of its measured place.", "Measured: volume 22.20 Å³/atom (diffraction)."], "structure": {"cell": {"a": 7.552, "c": 4.114}, "sites": [["Nd", "3f", 0.413, 0, 0], ["Mg", "3g", 0.7612, 0, 0.5], ["Pt", "1a", 0, 0, 0], ["Pt", "2d", "1/3", "2/3", 0.5]], "relaxed_in": "r²SCAN", "before_relaxation": {"source": "a measured one from the Crystallography Open Database", "space_group": "P-62m", "cell": {"a": 7.488, "c": 4.115}, "sites": [["Nd", "3f", 0.4133, 0, 0], ["Mg", "3g", 0.7585, 0, 0.5], ["Pt", "1a", 0, 0, 0], ["Pt", "2d", "1/3", "2/3", 0.5]]}}, "notes_on_the_results": {"notes": ["The relaxed crystal is itself among the listed phases, one from the Materials Project, and the Materials Project or the COD lists a sample in its space group.", "No lower state came from starting with parallel or opposed spins."]}, "run_times": {"relaxation_and_ground_state": ["Our DFT code, r²SCAN single point, 10 runs (9 atoms): from 12 s (360 k-points, light settings) to 28 s (588 k-points) on 4 vCPUs (AMD EPYC), summing to 3.4 min.", "Our DFT code, r²SCAN single point, 4 runs (18 atoms, spin-polarised, light settings): from 20 s (5×5×5 k-mesh) to 37 s (180 k-points) on 16 vCPUs (AMD EPYC), summing to 1.9 min.", "Our DFT code, r²SCAN relaxation (9 atoms, 225 k-points, 5 steps): 26 s on 4 vCPUs (AMD EPYC).", "Our DFT code, r²SCAN relaxation (9 atoms, 588 k-points, 4 steps): 15 s on 16 vCPUs (AMD EPYC).", "Our DFT code, r²SCAN single point with band energies (9 atoms, 270 k-points, bands at 120 k-points): 14 s on 16 vCPUs (AMD EPYC)."]}}